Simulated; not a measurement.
{"formula": "LaOF", "space_group": "F-43m", "property": "effective masses", "method": {"name": "r²SCAN without spin–orbit coupling or phonons, as the bare bands' conductivity masses, averaged over each edge's carriers at 300 K", "program": "The DFT code and BoltzTraP2 26.3.1"}, "notes": ["The distance to the next band is the least at one k-point, among the states within 0.1 eV of the edge.", "The remaining notes are on the crystal's structure and ground state.", "The gap in r²SCAN is typically 20 to 30% too narrow, by our tests."], "caution": "Some of these results are doubtful; see the notes after them.", "structure": {"cell": {"a": 5.744}, "sites": [["La", "4a", 0, 0, 0], ["O", "4c", 0.25, 0.25, 0.25], ["F", "4d", 0.75, 0.75, 0.75]], "relaxed_in": "r²SCAN", "starting_structure": "a calculated one from the Materials Project"}, "values": {"electron_mass_mₑ": 4.0, "electron_density_of_states_mass_mₑ": 20, "effective_density_of_conduction_states_at_300_K_per_cm3": 2.2e+21, "conduction_bottom_at": "W", "distance_to_the_next_conduction_band_eV": 0.5, "hole_mass_mₑ": 8.0, "hole_density_of_states_mass_mₑ": 24, "effective_density_of_valence_states_at_300_K_per_cm3": 2.9e+21, "valence_top_at": "X", "distance_to_the_next_valence_band_eV": 0.0}, "ground_state": {"method": "r²SCAN", "program": "dft", "energy_above_hull_meV_per_atom": 49, "magnetic_order": "none"}, "notes_on_the_results": {"notes": ["Two bands meet at the valence top, to within 5 meV.", "HSE06 puts the conduction bottom at X, so the electrons' masses may differ from these.", "The remaining notes are on the crystal's structure and ground state.", "The crystal lies 49 meV per atom above another structure of this formula, one from the Materials Project in space group P4/nmm."], "on_the_method": {"known_error": "We have no test on bands as narrow as its electrons' and holes', whose masses depend strongly on the functional, and whose real carriers often hop as small polarons."}}, "run_times": {"this_property": ["r²SCAN single point with band energies, 5 runs (3 atoms, 6×6×6 k-mesh): from 6 s (bands at 47 k-points) to 13 s (bands at 320 k-points) on 4 vCPUs (Intel Xeon), summing to 47 s.", "BoltzTraP2, band interpolation and Boltzmann transport (3 atoms, 4 bands, 316 irreducible k-points): 12 s on 4 vCPUs (AMD EPYC).", "Together these used 3.9 vCPU-minutes."]}}